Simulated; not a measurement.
{"formula": "BaB12H12", "space_group": "P31c", "property": "refractive index and optical absorption", "method": {"name": "r²SCAN by independent particles, moved to HSE06's gap, without excitons, local fields, phonons or spin–orbit coupling", "program": "dft", "known_error": "In our tests on 54 crystals with direct gaps over 1.2 eV, it missed the refractive index measured below the gap by 3% on average, while Abbe numbers were about a quarter too high, and absorption near the edge was often only half the measured."}, "notes": ["The onsets share the error of HSE06's gap. In our tests on 19 crystals other than halides to which it gave over 6 eV, HSE06 missed the measured gap, mostly an edge of absorption, by 0.65 eV on average, and was usually too narrow.", "The remaining notes are on the crystal's structure and ground state.", "The gap in r²SCAN is typically 20 to 30% too narrow, by our tests."], "values": {"refractive_index_at_long_wavelengths": 1.77, "electronic_permittivity": 3.12, "refractive_index_at_589_nm": 1.79, "refractive_index_at_589_nm_by_polarisation": {"across c": 1.79, "along c": 1.8}, "birefringence_at_long_wavelengths": 0.002, "birefringence_at_589_nm": 0.002, "abbe_number": 39, "onset_of_direct_absorption_at_1_per_μm_eV": 7.1, "onset_above_band_gap_eV": 0.14, "onset_of_direct_absorption_at_10_per_μm_eV": 7.17, "direct_absorption_at_589_nm_per_μm": 0, "efficiency_of_an_ideal_solar_cell_0.5_μm_thick_by_direct_absorption_percent": 0.0}, "structure": {"cell": {"a": 7.292, "c": 11.776}, "sites": [["Ba", "2b", "1/3", "2/3", -0.0003], ["B", "6c", 0.0848, 0.4711, 0.3477], ["B", "6c", 0.1365, 0.7194, 0.4023], ["B", "6c", 0.1797, 0.5448, 0.4887], ["B", "6c", 0.2121, 0.6998, 0.2613], ["H", "6c", 0.0016, 0.7596, 0.9223], ["H", "6c", 0.0739, 0.4586, 0.5706], ["H", "6c", 0.0902, 0.4223, 0.8249], ["H", "6c", 0.1243, 0.7243, 0.1816]], "relaxed_in": "r²SCAN", "starting_structure": "a calculated one from the Materials Project"}, "ground_state": {"method": "r²SCAN", "program": "dft", "energy_above_hull_meV_per_atom": 0, "magnetic_order": "none"}, "notes_on_the_results": {"notes": ["Every transition is moved up by 0.70 eV, which makes the least direct gap 7.00 eV, as in HSE06. The band gap in HSE06 is 6.96 eV, and without phonons nothing is absorbed between the two.", "The transition across r²SCAN's least direct gap, at Γ, is weak: its Kane energy 2|p|²/m is 0.05 eV, as a mean over polarisations (0.07 across c and 0.00 along c). That is summed over the 2 transitions within about 0.03 eV of the lowest. The first transition at that point whose mean Kane energy is 1 eV or more lies 0.23 eV higher.", "The polarisations' onsets lie close together: their spread, from where one reaches 1 per μm to where all do, is 0.02 eV.", "Up to 14 eV, the mean ε₂, smoothed, has peaks of 7.4 at 7.6 eV, 4.7 at 9.8 eV and 3.6 at 11.7 eV."]}, "run_times": {"this_property": ["HSE06 single point with band energies (50 atoms, 12 k-points, bands at 5 k-points): 52 s on 16 vCPUs (AMD EPYC).", "r²SCAN single point with independent-particle optics, 2 runs (50 atoms, 48 k-points): 21 s (1 k-point for the optics, 101 empty bands) and 4.8 min (145 empty bands) on 16 vCPUs (AMD EPYC).", "Together these used 96 vCPU-minutes."]}}